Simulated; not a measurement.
{"title": "The resistivity that dilute Al adds to Ir", "method": "Plane-wave PAW DFT in our DFT code, at 570 eV with a Fermi–Dirac smearing of 0.1 eV. In a small cell of 64 sites, r²SCAN relaxed each defect from one or more shaken starts with no symmetry, and the lowest end was searched for lower electronic and magnetic states in each functional but LAK, which is run without spin, and only where r²SCAN finds no moment. A moment that gains under 0.01 eV is dropped. That form, and up to two within 0.2 eV of it, were then relaxed with their symmetry held in a large cell of 216 sites at the crystal's own lattice, which chose between them. The resistivity is that of a lone defect in the infinite metal, to all orders in the large cell's self-consistent potential (on 4×4×4 k-points), and is averaged over its equivalent sites and orientations. One at.% is one defect for each 100 of the crystal's atoms. PBEsol, RPBE and LAK take the same structure, scaled to their own volume of the crystal. It's the cold, dilute limit, with no phonons, clusters or Kondo effect, and with no spin–orbit coupling unless that is named.", "our tests": "In our r²SCAN tests on about ten symmetric defects in six good metals, a denser mesh or a smearing of 0.04 eV changed the resistivity by at most 2%, and a cell of half the size by at most 4% (or 5% for one very weak scatterer). On 28 impurities' places, about twice as many fresh starts of the same kinds found nothing lower by more than about 0.01 eV, but other kinds of start often did. The functionals' spread is no bound on the error. Where H, B, C, N, O, F, P, S, Cl or Ar stands for a host atom, it was also searched from farther off that site. That found a lower form or pair at about one site in five, as their records say. Other guests had that search only in a few roomy hosts. About 600 of the searched sites also had a wider search in VASP, which led to a still lower form or pair at about 4% of them, so some of the rest probably have one too.", "lab check": "This method passed its lab check on elemental metals. The main method differed from the measured residual resistivities of 67 solutes and vacancies, in 12 elemental metals, by 30% on average, where our limit for passing is 35%. The 6 vacancies were off by a factor of 1.6 on average (5 too high), and the 12 solutes in cobalt by a factor of 1.6 on average (11 too low). The worst was a magnetic solute, too low by a factor of 4.9 in r²SCAN, but within a quarter in three other functionals. The main method differed from 6 less certain values, among them Ru's only two, by a factor of 2.3 on average. We found no measurement for Rh, Ir or a compound.", "host": {"formula": "Ir", "structure": "fcc", "space group": "Fm-3m (225)", "a, b and c in r²SCAN, Å": [3.846, 3.846, 3.846]}, "defects": [{"defect": "Al on the Ir site", "the added resistivity in the dilute limit, in µΩ·cm per at.%, as a mean over directions": {"r²SCAN": 3.83, "PBEsol": 3.79, "RPBE": 3.83, "LAK": 3.92}, "the methods' range, as % of their mean": 3, "that resistivity from the small cell, in r²SCAN": {"relaxed": 3.85, "with the host's atoms left on their sites": 3.85, "relaxed, with spin–orbit coupling": 4.44}, "the relaxed defect, in r²SCAN": {"nearest atoms' distances from it, Å (and those of their sites in the perfect crystal)": ["12 Ir at 2.71 (2.72)"], "largest move of a host atom, Å": 0.02, "swelling of the crystal at a fixed number of sites, Å³, from the stress": -0.7, "Bader charge, e": 2.32}, "search": {"starts": 1}, "doubts": ["Some of these results are doubtful; see the notes after them."], "notes_on_the_results": {"doubts": ["Spin–orbit coupling, which these values lack, raises the small cell's by 15%."]}}], "series": ["The resistivity of Al in place of an atom in conductors for wiring", "The resistivity of foreign atoms on the Ir site of Ir"], "structures, in r²SCAN": {"crystal": {"primitive vectors, Å": [[0.0, 1.9228, 1.9228], [1.9228, 0.0, 1.9228], [1.9228, 1.9228, 0.0]], "atoms, Å": ["Ir 0 0 0"], "supercell, in primitive vectors": [[6, 0, 0], [0, 6, 0], [0, 0, 6]]}, "Al on the Ir site": {"place in the crystal, Å": [0.0, 0.0, 0.0], "nearest atoms, from there": ["Al 0 0 0", "Ir 1.915 1.915 0", "Ir -1.915 -1.915 0", "Ir 1.915 0 1.915", "Ir 0 -1.915 1.915", "Ir -1.915 0 -1.915", "Ir 0 1.915 -1.915", "Ir 0 1.915 1.915", "Ir -1.915 0 1.915", "Ir -1.915 1.915 0", "Ir 0 -1.915 -1.915", "Ir 1.915 0 -1.915", "Ir 1.915 -1.915 0", "Ir 0 0 3.835", "Ir 0 3.835 0", "Ir -3.835 0 0", "Ir 3.835 0 0", "Ir 0 -3.835 0", "Ir 0 0 -3.835"]}}, "run_times": ["r²SCAN relaxation of the perfect crystal in our DFT code (1 atoms): 4 s on 8 vCPUs (AMD EPYC).", "r²SCAN relaxations from several starts, without symmetry, in our DFT code (64 atoms): 735 s on 16 vCPUs (AMD EPYC).", "r²SCAN search for lower electronic states in our DFT code (64 atoms): 413 s on 16 vCPUs (AMD EPYC).", "PBEsol stresses of the perfect crystal, for its volume, in our DFT code (1 atoms): 7 s on 8 vCPUs (AMD EPYC).", "PBEsol search for lower electronic states in our DFT code (64 atoms): 413 s on 16 vCPUs (AMD EPYC).", "RPBE stresses of the perfect crystal, for its volume, in our DFT code (1 atoms): 7 s on 8 vCPUs (AMD EPYC).", "RPBE search for lower electronic states in our DFT code (64 atoms): 212 s on 16 vCPUs (AMD EPYC).", "r²SCAN relaxation in our DFT code (216 atoms): 146 s on 16 vCPUs (Intel Xeon).", "r²SCAN residual resistivity in our DFT code, 3 runs (64 to 216 atoms): 62 to 496 s each on 16 vCPUs (AMD EPYC).", "PBEsol residual resistivity in our DFT code (216 atoms): 429 s on 16 vCPUs (AMD EPYC).", "RPBE residual resistivity in our DFT code (216 atoms): 370 s on 16 vCPUs (AMD EPYC).", "LAK stresses of the perfect crystal, for its volume, in our DFT code (1 atoms): 8 s on 8 vCPUs (AMD EPYC).", "LAK residual resistivity in our DFT code (216 atoms): 499 s on 16 vCPUs (AMD EPYC).", "r²SCAN+SOC residual resistivity in our DFT code (64 atoms): 357 s on 16 vCPUs (AMD EPYC).", "r²SCAN single point on the perfect supercell in our DFT code, 2 runs (64 to 216 atoms): 8 to 52 s each on 16 vCPUs (AMD EPYC).", "PBEsol single point on the perfect supercell in our DFT code (216 atoms): 41 s on 16 vCPUs (AMD EPYC).", "RPBE single point on the perfect supercell in our DFT code (216 atoms): 55 s on 16 vCPUs (AMD EPYC).", "r²SCAN stresses of the perfect crystal, for its volume, in our DFT code (1 atoms): 6 s on 8 vCPUs (AMD EPYC)."]}